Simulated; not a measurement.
{"formula": "LuAl2", "space_group": "Fd-3m", "property": "relaxed structure and ground state", "method": {"name": "PBEsol", "program": "VASP 6.6.1", "in_general": "The crystal is relaxed with density functional theory in VASP, a plane-wave PAW code, using PBEsol, a GGA functional, with spin. DFT starts from a learned potential's guess (PET-MAD or PET-OMat) where that lies near the starting structure, and from the starting structure too where the guess goes far. A few collinear magnetic orders are tried wherever a moment survives, and the relaxation keeps the starting symmetry unless such an order lowers it. All this is at 0 K, for perfectly ordered crystals, without zero-point energy, spin–orbit coupling, a Hubbard U or long-range dispersion forces. VASP gives the energies, forces and stresses, and our own optimiser moves the atoms and the cell, with the stress corrected for the finite cutoff."}, "structure": {"origin_choice": 2, "cell": {"a": 7.68}, "sites": [["Lu", "8a", 0.125, 0.125, 0.125], ["Al", "16d", 0.5, 0.5, 0.5]], "relaxed_in": "PBEsol", "starting_structure": "a calculated one from the Materials Project", "before_relaxation": {"space_group": "Fd-3m", "origin_choice": 2, "cell": {"a": 7.712}, "sites": [["Lu", "8a", 0.125, 0.125, 0.125], ["Al", "16d", 0.5, 0.5, 0.5]]}}, "values": {"volume_Å3_per_atom": 18.87, "density_g_per_cm3": 6.71, "formation_energy_eV_per_atom": -0.493, "band_gap_eV": 0.0, "magnetic_order": "none"}, "notes_on_the_results": {"notes": ["Relaxed LuAl₂: space group Fd-3m, 6 atoms in the primitive cell, 18.87 Å³ per atom, 6.71 g/cm³", "Neighbours: Lu has 12 Al at 3.18 Å and 4 Lu at 3.33 Å. Al has 6 Al at 2.72 Å and 6 Lu at 3.18 Å [icosahedron].", "Formation energy: −0.493 eV per atom, from hcp Lu (space group P6_3/mmc) and fcc Al (space group Fm-3m).", "Magnetism: no moments. No lower state came from starting with parallel spins.", "Band gap (PBEsol): none, so it is a metal. The density of states at the Fermi level, averaged over about 0.1 eV, is 0.64 per eV per atom."]}, "run_times": {"this_calculation": ["VASP, PBEsol single point, 4 runs (6 atoms): from 12 s (4×4×4 k-mesh, spin-polarised, light settings) to 26 s (6×6×6 k-mesh, spin-polarised, light settings) on 16 vCPUs, summing to 66 s.", "The learned potential PET-OMat, finite-difference Hessian to precondition DFT's relaxation (6 atoms): 10 s on 4 vCPUs (Intel Xeon).", "VASP, PBEsol relaxation (6 atoms, 6×6×6 k-mesh, 3 steps): 35 s on 16 vCPUs (Intel Xeon).", "VASP, PBEsol single point with band energies (6 atoms, 7×7×7 k-mesh, bands at 45 k-points): 23 s on 16 vCPUs (Intel Xeon).", "Together these used 34 vCPU-minutes."]}}